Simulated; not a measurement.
{"material": "amorphous Al₀.₉Hf₀.₁O₁.₁₃N₀.₂₈ on Si", "family": "amorphous insulators on silicon, germanium and other cubic channels", "design": {"channel": "Si", "host": "Al", "guest": "Hf", "share": 0.1, "nitrogen": 0.2}, "what": "one cell of amorphous Al₀.₉Hf₀.₁O₁.₁₃N₀.₂₈", "formula": "Al46Hf5N14O58", "method": "Quenched from the melt with the learned potential PET-MAD, which also gave the vibrations, and relaxed with its cell in r²SCAN (our DFT code). The gap with vibrations is from one snapshot, so its difference from the gap at rest is noisy. A gap is at Γ. It passes over one filled level for every 20 anions, and up to as many empty ones that are spread over fewer than ten atoms. Our DFT code is version 0.2.0, and VASP is version 6.6.1, in our patched build r10. PET-MAD gives forces in two ways, as the gradient of its energy and by a quicker direct prediction, which needn't agree with it. This cell was quenched with the gradient, and the glasses in the method's own check against measurements with the direct forces. The optical permittivity is from r²SCAN in VASP.", "check_against_measurements": {"summary": "This method failed its check, against internal photoemission from one group on 12 channels and photoemission from seven groups on silicon. Between channels, a change in the insulator's conduction edge over the channel's valence edge was 0.68 eV off (root mean square), where 0.5 was allowed and predicting no change gives 0.70. A change of insulator was 0.69 eV off for electrons, against 0.64, and 0.87 for holes, against 0.92. Without silica, both were about twice as far off as predicting no change. Against internal photoemission, the conduction edges of insulators other than silica lay 0.5 eV too low on silicon, on average, and 0.5 eV too high on germanium. Barriers for holes were 0.7 eV too high on average, and Al₂O₃'s and HfO₂'s on silicon 0.9 to 2.3 eV too high. Nine of the alloy channels weren't compared, SiGe among them. The channel's gap, which the barrier for electrons subtracts, is unchecked, as are the density, the permittivity and the bonds.", "properties": {}}, "caveats": ["By our own rule, a cell is partly crystallised if its cations' strongest Bragg peak is over half a perfect crystal's. Glassy ones have 0.15 to 0.4 of it, and some lie between.", "The hybrid's gaps of these glasses can miss those of real films by about 2 eV either way. Silica's is 9.9 eV against a measured 8.9 (Afanas'ev and Stesmans, 2000)."], "quench_ps": 13.8, "partly_crystallised": false, "density_g_cm3": 3.799, "optical_permittivity_zz": 3.161, "gap_ev": {"r2scan": 3.995, "hse06": 4.909, "dielectric_dependent_pbe0": 6.239, "dielectric_dependent_pbe0_with_vibrations": 6.096}, "cations": {"Al": {"anions_around": 4.37, "median_bond_angstrom": 1.825}, "Hf": {"anions_around": 6.2, "median_bond_angstrom": 2.113}}, "largest_force_left_ev_angstrom": 0.039, "structure_from_learned_potential": {"lattice_angstrom": [[11.266, 0.0, 0.0], [0.0, 11.266, 0.0], [0.0, 0.0, 11.266]], "sites_fractional": [["O", 0.4139, 0.1887, 0.6578], ["O", 0.0542, 0.9352, 0.1119], ["Al", 0.6162, 0.0582, 0.9408], ["N", 0.8619, 0.0922, 0.6692], ["Al", 0.3392, 0.6992, 0.82], ["O", 0.2326, 0.4882, 0.3128], ["O", 0.9949, 0.5607, 0.1736], ["Al", 0.1085, 0.5065, 0.765], ["Al", 0.2379, 0.798, 0.5616], ["O", 0.9831, 0.7673, 0.9276], ["O", 0.0912, 0.1749, 0.548], ["O", 0.8957, 0.0008, 0.9392], ["Al", 0.4176, 0.2209, 0.0972], ["Al", 0.0015, 0.9856, 0.2572], ["O", 0.9137, 0.7219, 0.5099], ["Al", 0.3632, 0.1858, 0.8079], ["O", 0.5251, 0.931, 0.9834], ["Hf", 0.5384, 0.7168, 0.316], ["O", 0.1499, 0.6696, 0.041], ["Al", 0.1696, 0.2955, 0.6162], ["O", 0.7081, 0.894, 0.5308], ["O", 0.9872, 0.0035, 0.4439], ["O", 0.5126, 0.8774, 0.3644], ["Al", 0.9008, 0.1309, 0.0291], ["O", 0.4726, 0.6879, 0.7316], ["O", 0.2794, 0.2839, 0.0219], ["Al", 0.8155, 0.3883, 0.4291], ["O", 0.3369, 0.1201, 0.4255], ["N", 0.9755, 0.6024, 0.7258], ["N", 0.2984, 0.6464, 0.5303], ["O", 0.818, 0.838, 0.7176], ["Al", 0.5971, 0.4289, 0.2314], ["Al", 0.8159, 0.794, 0.2609], ["O", 0.2082, 0.2425, 0.7752], ["O", 0.7355, 0.9257, 0.2745], ["O", 0.8296, 0.2336, 0.4711], ["Al", 0.6431, 0.2218, 0.4458], ["Al", 0.3403, 0.5631, 0.2298], ["O", 0.1717, 0.8557, 0.4154], ["N", 0.1113, 0.4449, 0.6173], ["Al", 0.8617, 0.4739, 0.1493], ["O", 0.1462, 0.0572, 0.2723], ["Al", 0.3819, 0.004, 0.9871], ["Hf", 0.7551, 0.2302, 0.7488], ["N", 0.9098, 0.1141, 0.2077], ["O", 0.6471, 0.2855, 0.6211], ["Al", 0.9862, 0.5626, 0.5549], ["O", 0.2886, 0.4928, 0.0987], ["Al", 0.8292, 0.5213, 0.701], ["O", 0.3508, 0.7159, 0.2091], ["Al", 0.9766, 0.6662, 0.05], ["O", 0.3405, 0.0847, 0.1188], ["Al", 0.9547, 0.0682, 0.8045], ["Al", 0.1841, 0.0389, 0.1176], ["O", 0.8311, 0.3963, 0.7901], ["O", 0.9124, 0.3995, 0.3015], ["O", 0.4759, 0.1429, 0.9546], ["N", 0.7205, 0.1053, 0.0587], ["O", 0.8638, 0.548, 0.9949], ["Al", 0.2746, 0.7614, 0.0786], ["Al", 0.4929, 0.3192, 0.609], ["O", 0.5622, 0.6573, 0.4945], ["O", 0.708, 0.6208, 0.7013], ["O", 0.0696, 0.5617, 0.4241], ["O", 0.668, 0.0559, 0.7894], ["Al", 0.4172, 0.0657, 0.5542], ["Al", 0.2142, 0.509, 0.4893], ["O", 0.4281, 0.3249, 0.8378], ["N", 0.5563, 0.3261, 0.1037], ["N", 0.5329, 0.5175, 0.8916], ["Al", 0.3595, 0.2695, 0.392], ["Hf", 0.98, 0.7847, 0.7442], ["O", 0.322, 0.0362, 0.8421], ["Al", 0.7504, 0.0677, 0.2138], ["Al", 0.7036, 0.264, 0.0564], ["Al", 0.5353, 0.7793, 0.0095], ["N", 0.2918, 0.9643, 0.5933], ["O", 0.6559, 0.1182, 0.3272], ["O", 0.082, 0.8216, 0.602], ["O", 0.3897, 0.7341, 0.967], ["Hf", 0.7386, 0.7089, 0.5365], ["O", 0.4976, 0.2949, 0.4547], ["O", 0.0973, 0.3367, 0.2125], ["Al", 0.0242, 0.9141, 0.9613], ["Al", 0.9555, 0.2683, 0.2114], ["O", 0.2585, 0.9097, 0.0362], ["Al", 0.602, 0.6329, 0.8122], ["Al", 0.722, 0.6473, 0.061], ["O", 0.2707, 0.3463, 0.4963], ["N", 0.0794, 0.4205, 0.9176], ["O", 0.6684, 0.2787, 0.9003], ["Al", 0.1497, 0.266, 0.9276], ["O", 0.6583, 0.7203, 0.93], ["N", 0.8624, 0.3219, 0.0774], ["O", 0.6806, 0.3619, 0.3503], ["O", 0.712, 0.5195, 0.163], ["N", 0.8341, 0.5017, 0.5392], ["O", 0.7216, 0.7062, 0.3512], ["O", 0.3572, 0.2881, 0.2387], ["O", 0.8421, 0.7331, 0.12], ["Al", 0.2266, 0.9513, 0.7479], ["Al", 0.915, 0.393, 0.9278], ["Al", 0.4049, 0.4743, 0.7997], ["Al", 0.1965, 0.5301, 0.9777], ["N", 0.2634, 0.553, 0.8292], ["O", 0.5969, 0.7263, 0.1416], ["O", 0.5704, 0.0725, 0.52], ["O", 0.0909, 0.1476, 0.0214], ["N", 0.0749, 0.9604, 0.8071], ["O", 0.448, 0.4648, 0.645], ["O", 0.2494, 0.7967, 0.7496], ["Al", 0.936, 0.1305, 0.5289], ["Al", 0.0674, 0.4845, 0.2896], ["O", 0.4856, 0.5314, 0.2763], ["Hf", 0.1818, 0.0318, 0.4505], ["Al", 0.5442, 0.37, 0.9403], ["Al", 0.4441, 0.6172, 0.5871], ["Al", 0.747, 0.9691, 0.6709], ["Al", 0.2415, 0.355, 0.1612], ["Al", 0.6303, 0.9715, 0.4056], ["Al", 0.0144, 0.8323, 0.4542], ["O", 0.9197, 0.2117, 0.875], ["O", 0.9583, 0.8372, 0.3041]]}, "structure_after_r2scan": {"lattice_angstrom": [[11.177, -0.08, -0.139], [-0.08, 11.469, -0.009], [-0.139, -0.009, 11.109]], "sites_fractional": [["O", 0.4193, 0.189, 0.6633], ["O", 0.0527, 0.9361, 0.1114], ["Al", 0.614, 0.0605, 0.9367], ["N", 0.861, 0.0874, 0.665], ["Al", 0.3395, 0.6982, 0.8209], ["O", 0.2333, 0.4884, 0.3192], ["O", 0.9958, 0.5598, 0.1725], ["Al", 0.109, 0.5041, 0.764], ["Al", 0.2421, 0.7982, 0.5609], ["O", 0.9783, 0.7645, 0.9254], ["O", 0.092, 0.1744, 0.5466], ["O", 0.8928, 0.9974, 0.9372], ["Al", 0.4175, 0.2224, 0.0967], ["Al", 0.0009, 0.987, 0.2583], ["O", 0.9151, 0.7239, 0.5148], ["Al", 0.3622, 0.1877, 0.8122], ["O", 0.5242, 0.9344, 0.9815], ["Hf", 0.5343, 0.7191, 0.3169], ["O", 0.1503, 0.6683, 0.0398], ["Al", 0.1688, 0.2965, 0.6154], ["O", 0.7047, 0.8964, 0.5249], ["O", 0.9877, 0.0022, 0.4433], ["O", 0.509, 0.879, 0.3565], ["Al", 0.9045, 0.1264, 0.0267], ["O", 0.4736, 0.6843, 0.7356], ["O", 0.2785, 0.2827, 0.02], ["Al", 0.8165, 0.3865, 0.4297], ["O", 0.3357, 0.1225, 0.4304], ["N", 0.9781, 0.601, 0.7257], ["N", 0.2973, 0.6469, 0.5339], ["O", 0.8115, 0.8355, 0.7099], ["Al", 0.5962, 0.4289, 0.2318], ["Al", 0.8103, 0.7975, 0.2577], ["O", 0.2052, 0.2427, 0.7742], ["O", 0.7333, 0.9287, 0.2679], ["O", 0.8322, 0.2343, 0.4711], ["Al", 0.643, 0.2213, 0.4461], ["Al", 0.3401, 0.5604, 0.234], ["O", 0.1729, 0.8556, 0.4137], ["N", 0.1092, 0.4429, 0.6147], ["Al", 0.8599, 0.4748, 0.151], ["O", 0.149, 0.056, 0.2737], ["Al", 0.3805, 0.005, 0.9883], ["Hf", 0.7607, 0.2277, 0.7499], ["N", 0.9117, 0.1166, 0.2079], ["O", 0.6518, 0.2858, 0.6206], ["Al", 0.9852, 0.562, 0.5536], ["O", 0.2879, 0.4896, 0.1013], ["Al", 0.8285, 0.5184, 0.6992], ["O", 0.3506, 0.7112, 0.2139], ["Al", 0.9739, 0.6652, 0.0495], ["O", 0.3417, 0.0872, 0.1185], ["Al", 0.9544, 0.0618, 0.8024], ["Al", 0.1849, 0.0378, 0.1182], ["O", 0.8356, 0.3941, 0.7885], ["O", 0.9139, 0.3998, 0.3023], ["O", 0.4743, 0.144, 0.9507], ["N", 0.7223, 0.1074, 0.0548], ["O", 0.8611, 0.5479, 0.9923], ["Al", 0.2757, 0.7613, 0.0808], ["Al", 0.4959, 0.3203, 0.6125], ["O", 0.5608, 0.6639, 0.4974], ["O", 0.7103, 0.6181, 0.7031], ["O", 0.0687, 0.5657, 0.4236], ["O", 0.667, 0.055, 0.7861], ["Al", 0.4202, 0.0682, 0.5594], ["Al", 0.2137, 0.5097, 0.4915], ["O", 0.4249, 0.3294, 0.8387], ["N", 0.5581, 0.3243, 0.1031], ["N", 0.5416, 0.5166, 0.8963], ["Al", 0.357, 0.2691, 0.3951], ["Hf", 0.9769, 0.7813, 0.7375], ["O", 0.3143, 0.0395, 0.8442], ["Al", 0.7505, 0.0698, 0.2121], ["Al", 0.7056, 0.2628, 0.0551], ["Al", 0.5377, 0.7857, 0.0088], ["N", 0.2972, 0.9629, 0.5952], ["O", 0.6557, 0.1181, 0.3258], ["O", 0.0865, 0.8239, 0.6026], ["O", 0.3906, 0.7347, 0.9703], ["Hf", 0.7384, 0.7161, 0.5411], ["O", 0.4983, 0.293, 0.4565], ["O", 0.0977, 0.3382, 0.2132], ["Al", 0.0184, 0.909, 0.9601], ["Al", 0.9547, 0.2701, 0.2112], ["O", 0.2615, 0.9082, 0.0429], ["Al", 0.6059, 0.6321, 0.8146], ["Al", 0.7159, 0.6457, 0.062], ["O", 0.2723, 0.3463, 0.4999], ["N", 0.0803, 0.4201, 0.9179], ["O", 0.6676, 0.2779, 0.8965], ["Al", 0.1443, 0.2648, 0.925], ["O", 0.6584, 0.7256, 0.9301], ["N", 0.8627, 0.3261, 0.0759], ["O", 0.6803, 0.3582, 0.349], ["O", 0.7109, 0.5204, 0.1644], ["N", 0.8323, 0.5022, 0.5366], ["O", 0.7201, 0.7132, 0.3534], ["O", 0.3572, 0.2882, 0.2398], ["O", 0.8405, 0.7292, 0.1203], ["Al", 0.2245, 0.9479, 0.7483], ["Al", 0.9146, 0.4028, 0.9308], ["Al", 0.408, 0.4772, 0.8017], ["Al", 0.197, 0.5306, 0.9787], ["N", 0.2654, 0.5529, 0.8301], ["O", 0.5969, 0.7276, 0.1425], ["O", 0.5724, 0.0727, 0.5198], ["O", 0.0895, 0.1466, 0.0218], ["N", 0.0716, 0.9529, 0.8066], ["O", 0.4528, 0.4659, 0.6454], ["O", 0.2536, 0.798, 0.7514], ["Al", 0.9366, 0.1286, 0.5259], ["Al", 0.0683, 0.4843, 0.2904], ["O", 0.4879, 0.5309, 0.2779], ["Hf", 0.1831, 0.0299, 0.4535], ["Al", 0.5472, 0.3697, 0.9393], ["Al", 0.4452, 0.616, 0.5885], ["Al", 0.7431, 0.9697, 0.6671], ["Al", 0.2409, 0.352, 0.1586], ["Al", 0.6266, 0.9738, 0.4005], ["Al", 0.0161, 0.8309, 0.4524], ["O", 0.9217, 0.2039, 0.8713], ["O", 0.955, 0.8399, 0.3026]]}, "run_times": ["r²SCAN and HSE06 on the channel's crystal in our DFT code (8 atoms): 26 s on 16 vCPUs (Intel Xeon).", "melt and quench of the insulator on the channel with PET-MAD, 10 runs (240 atoms): 1,121 to 1,527 s each on 16 vCPUs (AMD EPYC).", "r²SCAN relaxation of the stack in our DFT code, 10 runs (240 atoms): 83 to 247 s each on 16 vCPUs (AMD EPYC, Intel Xeon).", "melt, quench and vibrations of the glass with PET-MAD, on its energy's gradient, 6 runs (123 atoms): 5,003 to 5,101 s each on 4 vCPUs (AMD EPYC).", "r²SCAN relaxation of the glass in our DFT code, 6 runs (123 atoms): 143 to 293 s each on 16 vCPUs (AMD EPYC).", "levels of the glass in our DFT code, once with HSE06 and twice with dielectric-dependent PBE0, 6 runs (123 atoms): 198 to 424 s each on 16 vCPUs (AMD EPYC, Intel Xeon)."]}